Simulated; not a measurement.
{"formula": "Tl5Nb2S4Cl9", "space_group": "Immm", "property": "vacancy", "of": {"defect": "Nb vacancy", "charge": 0}, "method": {"name": "r²SCAN+rVV10 supercell, relaxed in a fixed cell", "program": "dft", "known_error": "In 25 pure metals the vacancy's energy was 0.3 eV from the measured one on average and up to 1.1 eV off, and five vacancies other than O's in compounds with a gap were 0.2 to 1.1 eV too low; no alloy or metallic compound was checked, and of magnetic compounds only two oxides, whose O vacancies were 0.3 and 0.9 eV too high."}, "notes": ["Only the neutral defect was calculated, though in a crystal with a gap a charged one may cost less.", "The values leave out spin–orbit coupling.", "The remaining notes are on the crystal's structure and ground state.", "The gap in r²SCAN+rVV10 is typically 20 to 30% too narrow, by our tests."], "values": {"formation_energy_with_its_atom_put_in_its_element_eV": null, "element_as": null, "change_of_net_moment_muB": null}, "structure": {"cell": {"a": 6.939, "b": 9.411, "c": 15.686}, "sites": [["Tl", "2a", 0, 0, 0], ["Tl", "8l", 0, 0.2834, 0.3343], ["Nb", "4j", 0.5, 0, 0.4079], ["S", "8n", 0.2558, 0.3932, 0], ["Cl", "2b", 0, 0.5, 0.5], ["Cl", "8l", 0, 0.2343, 0.1379], ["Cl", "8m", 0.2525, 0, 0.2891]], "relaxed_in": "r²SCAN+rVV10", "starting_structure": "a calculated one from the Materials Project"}, "ground_state": {"method": "r²SCAN+rVV10", "program": "dft", "energy_above_hull_meV_per_atom": 0, "magnetic_order": "none"}, "notes_on_the_results": {"notes": ["Its energy isn't settled. Of the 60 atoms over 5.1 Å away, it moves 1 by more than the 0.5 Å that is allowed. The largest such move is Tl's 0.66 Å, so the supercell may be too small for it, or the crystal unstable. In a supercell of 80 atoms that repeats every 11.7 Å, the calculation gave 6.23 eV for the vacancy, against bcc Nb (space group Im-3m). The vacancy is set against the supercell relaxed without it, which lies 0.08 eV under the undistorted crystal. The cell's net moment changed by 1.00 μB. A lone vacancy's energy in this crystal may be very different, so nothing here counts as a value. A learned potential (PET-OMat) gave DFT its first guess. Nine further starting structures for DFT had a new bond or two between the vacancy's anions, or one anion moved into the empty site. Those gave no clearly lower form."]}, "run_times": {"this_property": ["The learned potential PET-OMat, relaxations of a supercell with a vacancy (79 atoms, 1 defect position): 60 s on 16 vCPUs (Intel Xeon).", "r²SCAN+rVV10 relaxation in a fixed cell, 25 runs (4 k-points): from 35 s (79 atoms, 10 steps) to 3.3 min (79 atoms, spin-polarised, 11 steps) on 16 vCPUs (AMD EPYC), summing to 41 min.", "r²SCAN+rVV10 single point, 28 runs: from 14 s to 54 s (both of those: 79 atoms, 4 k-points, spin-polarised) on 16 vCPUs, summing to 17 min.", "r²SCAN+rVV10 single point (20 atoms, 32 k-points): 18 s on 4 vCPUs (AMD EPYC).", "Together these used 16 vCPU-hours.", "Its runs, timed or not, include those on the perfect crystal, but not any shared ones behind its element's energy."]}}